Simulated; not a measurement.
{"formula": "SrLa4Al4TiO15", "space_group": "Pmma", "property": "orbital make-up of the electronic states", "method": {"name": "r²SCAN, with Löwdin's projections of the states", "program": "our DFT code", "known_error": "In our tests on 61 crystals, our DFT code and VASP agreed within 0.05 eV on a centre and 1 point on a share nine times in ten, but another choice of orbitals often changes a share by 10 to 60% of itself, and typically moves a centre by 0.1 eV, or by 0.3 for an early metal's d and 0.7 for a metal's p."}, "notes": ["Our DFT code projects the states on free atoms' orbitals, made orthogonal by Löwdin's method, and our own script averages over energy, so counts and shares are approximate.", "A shell's centre is the mean energy of the middle 80% of its filled states, over all its element's atoms, and its marks are the means around their 10% and 90% points. Its count includes its share of the bonds, so a formally empty shell has one too.", "What a shell has below the lowest energy that is counted, as in the 2s bands of N, O and F, is left out, so its count can be short.", "Energies are from the valence-band top, and states are counted down to −12 eV. A shell may have gaps between its marks, so its centre is a mean and needn't be a level. Weight in a distant band can pull a mark far out, and the centre too.", "The shares of the highest filled and the lowest empty state are means over any states that are degenerate with them. Those within 0.3 eV can differ, since a flatter band nearby can outweigh that state.", "The rest of the states lies in shells that aren't named, such as most elements' outer s, or in no orbital, as between the atoms. Most metals' empty p shells aren't projected on, so their neighbours' counts and shares take in part of that weight.", "The empty d shell of Sr is projected on for the shares, and not for the counts.", "The d shells of Sr and La are wide enough to take in part of the neighbours' states, so their weight in the filled states can be too high.", "The f shell of La is empty in the free atom, so its count is mixed in from other states, and its weight in the filled states depends much on the projection.", "The remaining notes are on the crystal's structure and ground state.", "The gap in r²SCAN is typically 20 to 30% too narrow, by our tests."], "structure": {"cell": {"a": 5.381, "b": 3.819, "c": 26.957}, "sites": [["Sr", "2e", 0.25, 0, 0.053], ["La", "2e", 0.25, 0, 0.2522], ["La", "2e", 0.25, 0, 0.4505], ["La", "2e", 0.25, 0, 0.6484], ["La", "2e", 0.25, 0, 0.8455], ["Al", "2f", 0.25, 0.5, 0.1535], ["Al", "2f", 0.25, 0.5, 0.3515], ["Al", "2f", 0.25, 0.5, 0.5495], ["Al", "2f", 0.25, 0.5, 0.7473], ["Ti", "2f", 0.25, 0.5, 0.9479], ["O", "2b", 0, 0.5, 0], ["O", "2d", 0, 0.5, 0.5], ["O", "2e", 0.25, 0, 0.155], ["O", "2e", 0.25, 0, 0.3517], ["O", "2e", 0.25, 0, 0.5495], ["O", "2e", 0.25, 0, 0.7476], ["O", "2e", 0.25, 0, 0.9464], ["O", "4j", -0.0001, 0.5, 0.401], ["O", "4j", -0.0001, 0.5, 0.698], ["O", "4j", 0.0015, 0.5, 0.7971], ["O", "4j", 0.0006, 0.5, 0.8958]], "relaxed_in": "r²SCAN", "starting_structure": "a calculated one from the Materials Project"}, "values": {"filled_shells": {"La 5d": {"electrons_per_atom": 1.1, "centre_eV": -2.64, "lower_mark_eV": -4.7, "upper_mark_eV": -1.0}, "La 4f": {"electrons_per_atom": 0.2, "centre_eV": -1.63, "lower_mark_eV": -4.0, "upper_mark_eV": -0.4}, "Al 3p": {"electrons_per_atom": 0.6, "centre_eV": -3.94, "lower_mark_eV": -5.5, "upper_mark_eV": -2.0}, "Ti 3d": {"electrons_per_atom": 2.0, "centre_eV": -3.64, "lower_mark_eV": -4.7, "upper_mark_eV": -2.0}, "O 2p": {"electrons_per_atom": 5.0, "centre_eV": -2.27, "lower_mark_eV": -4.7, "upper_mark_eV": -0.5}}, "shares_within_0.3_eV_of_the_valence_band_top_percent": {"O 2p": 94, "La 5d": 2, "La 4f": 2, "the rest": 1}, "shares_within_0.3_eV_of_the_conduction_band_bottom_percent": {"Ti 3d": 86, "O 2p": 8, "Sr 4d": 2, "La 5d": 1, "La 4f": 1, "the rest": 1}, "shares_of_the_highest_filled_state_percent": {"O 2p": 95, "La 4f": 4, "the rest": 1}, "shares_of_the_lowest_empty_state_percent": {"Ti 3d": 86, "O 2p": 8, "Sr 4d": 2, "La 5d": 2, "La 4f": 1, "the rest": 1}}, "ground_state": {"method": "r²SCAN", "program": "our DFT code", "energy_above_hull_meV_per_atom": 7, "magnetic_order": "none"}, "run_times": {"this_property": ["Our DFT code, r²SCAN single point with density of states, 2 runs (50 atoms, 105 k-points, 495-point k-mesh for the density of states): 4.0 to 5.8 min each on 16 vCPUs (Intel Xeon).", "Of these, the runs added for the analysis of the shells (methods run: r²SCAN) used 93 vCPU-minutes.", "Of these, the runs added for the analysis of the band edges (methods run: r²SCAN) used 64 vCPU-minutes.", "A calculation may also rest on runs that weren't added for it."]}}